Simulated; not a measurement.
{"formula": "NaPbCuO4", "space_group": "Imma", "property": "spin–orbit splittings at the band edges", "method": {"name": "r²SCAN with spin–orbit coupling", "program": "dft", "known_error": "In our tests on 11 semiconductors with no atom heavier than tellurium, r²SCAN's split-off energies were typically 5% under the measured ones (in Carrier and Wei, arXiv:cond-mat/0403409), while its gaps are usually too narrow, and its spin splittings have had only one test against measurement (Sakano et al., arXiv:1205.3005)."}, "notes": ["The bands, and so the gap, were made self-consistent with spin–orbit coupling, with no atom moved.", "The crystal has an inversion, which with time reversal keeps every level twofold, so no band's spins are split.", "Coordinates of k are in the reciprocal axes of the conventional cell."], "caution": "The crystal's structure or ground state is in some doubt; see the notes after the results.", "values": {"r²SCAN_gap_without_the_coupling_eV": 0.35, "r²SCAN_gap_with_the_coupling_eV": 0.36, "valence_top_at": "Γ", "conduction_bottom_at": "near k = (0.44, 0.51, 0.47)", "valence_spin_splitting_meV": 0, "valence_spin_splitting_coefficient_α_eV_Å": 0, "conduction_spin_splitting_meV": 0, "conduction_spin_splitting_coefficient_α_eV_Å": 0}, "structure": {"cell": {"a": 5.676, "b": 6.446, "c": 10.373}, "sites": [["Na", "4e", 0, 0.25, 0.6655], ["Pb", "4a", 0, 0, 0], ["Cu", "4c", 0.25, 0.25, 0.25], ["O", "8h", 0, 0.0645, 0.2264], ["O", "8i", 0.2426, 0.25, 0.9893]], "relaxed_in": "r²SCAN", "starting_structure": "a calculated one from the Alexandria database"}, "ground_state": {"method": "r²SCAN", "program": "dft", "energy_above_hull_meV_per_atom": 91, "magnetic_order": "none"}, "notes_on_the_results": {"notes": ["Without the coupling, neither edge is a threefold level that lies clear of the other bands, so no split-off energy is given.", "The remaining notes are on the crystal's structure and ground state.", "In r²SCAN, a gap as narrow as this crystal's is often half the real one, or less."]}, "run_times": {"this_property": ["r²SCAN+SOC single point with band energies (14 atoms, 75 k-points, with a search for the band edges over many further k-points): 8 s on 16 vCPUs (AMD EPYC)."]}}